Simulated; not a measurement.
{"formula": "RbTl3U2Te6", "space_group": "C2/m", "property": "magnetic ground state among collinear orders", "method": {"name": "r²SCAN+rVV10", "program": "dft", "known_error": "On compounds of Ce, Yb and the actinides in our tests, it told rightly whether a magnet has a net moment or is an antiferromagnet in 29 of 41, and gave moments to 30 of 43 that have no magnetic order. Its competing phases and elements may have used any of our builds. Put on one zero, their energies agreed within 0.13 meV per atom in nine of ten, but about one magnetic run in fifty ended in another state."}, "notes": ["The moments are spins alone, and a site's is that within a sphere whose radius is about 0.4 of its atom's shortest bond.", "A label such as Te2 counts that element's sites, in the structure's order.", "The values with spin–orbit coupling rest on a further run, with no atom moved and the spins started along c. All the others leave it out. A small change in an actinide's spin doesn't show that the coupling matters little.", "A partly filled 5f shell has several states in r²SCAN, and a calculation can end in one that is up to 0.1 eV per atom above the lowest, with another gap and another ranking of the magnetic orders.", "The moments on uranium are the spins alone, without the orbital moment, which opposes the spin and is usually as large or larger. The real moments on uranium, and their order, may be quite different, or they may vanish.", "The fillings of the 5f orbitals in these states weren't compared, so some of the difference between them may not be a coupling of the spins.", "The ground state's two gaps alone don't show whether spin–orbit coupling has inverted the bands.", "With spin–orbit coupling a gap in r²SCAN+rVV10 is usually too narrow, unless the bands are inverted, so it needn't be nearer the real one than the gap without."], "caution": "Some of these results are doubtful; see the notes after them.", "structure": {"cell": {"a": 20.616, "b": 4.563, "c": 9.715, "beta": 103.16}, "sites": [["Rb", "2a", 0, 0, 0], ["Tl", "2c", 0, 0, 0.5], ["Tl", "4i", 0.3441, 0, 0.1667], ["U", "4i", 0.3269, 0, 0.6665], ["Te", "4i", 0.173, 0, 0.563], ["Te", "4i", 0.1813, 0, 0.1216], ["Te", "4i", 0.4714, 0, 0.7218]], "relaxed_in": "r²SCAN+rVV10", "starting_structure": "a calculated one from the Alexandria database"}, "values": {"magnetic_order": "antiferromagnetic", "kind_of_order_is_decided_in_this_method": true, "net_moment_μB_per_formula_unit": 0.0, "site_moments_μB": {"U": [2.2, -2.2], "Te2": [0.05, -0.05], "Te3": [0.08, -0.08]}, "with_spin_orbit": {"sizes_of_spin_moments_μB": {"U": 2.04}}, "without_it_on_the_same_k_points": {"sizes_of_spin_moments_μB": {"U": 2.2}}, "list_of_orders": [{"order": "the ground state's order (spins opposed in none of the U–U pairs at 4.52 Å, all at 4.58 Å, all at 8.23 Å and all at 8.48 Å)", "energy_meV_per_magnetic_atom": -55}, {"order": "spins opposed in none of the U–U pairs at 4.52 Å, all at 4.58 Å, none at 8.23 Å and none at 8.48 Å", "energy_meV_per_magnetic_atom": -55}, {"order": "spins opposed in none of the U–U pairs at 4.52 Å, all at 4.58 Å, none at 8.23 Å and all at 8.48 Å", "energy_meV_per_magnetic_atom": -52}, {"order": "spins opposed in none of the U–U pairs at 4.52 Å, all at 4.58 Å, all at 8.23 Å and none at 8.48 Å", "energy_meV_per_magnetic_atom": -52}, {"order": "spins opposed in all of the U–U pairs at 4.52 Å, half at 4.58 Å, half at 8.23 Å and none at 8.48 Å", "energy_meV_per_magnetic_atom": -50}, {"order": "parallel spins", "energy_meV_per_magnetic_atom": 0}]}, "ground_state": {"method": "r²SCAN+rVV10", "program": "dft", "energy_above_hull_meV_per_atom": 45}, "notes_on_the_results": {"notes": ["By their coarse meshes of k-points, the list's energies can be several meV off.", "Spins are parallel out to 4.56 Å, and opposed in all of the U–U pairs at 4.59 Å. The spins form alternating (001) layers, 3.1 to 6.3 Å apart.", "This is the lowest state found from 11 collinear starts. The list's distances and energies, per U, are from rougher runs with fewer k-points, on the structure relaxed from parallel spins. With the two compared states relaxed and with the full k-points, this state lies 57 meV per U below parallel spins. The list leaves out further states, from −46 up. In the list, the state at 0 is a metal.", "In r²SCAN+rVV10, a gap as narrow as this crystal's is often half the real one, or less."]}}